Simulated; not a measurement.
{"material": "amorphous Si₀.₈Y₀.₂O₁.₃₈N₀.₃₅ on GaN", "family": "amorphous insulators on GaN and silicon carbide", "design": {"channel": "GaN", "host": "Si", "guest": "Y", "share": 0.2, "nitrogen": 0.2}, "what": "one periodic stack of amorphous Si₀.₈Y₀.₂O₁.₃₈N₀.₃₅ and GaN(0001), with two interfaces", "formula": "Ga120Y9H18N137O69Si36", "method": "Quenched from the melt with the learned potential PET-MAD, and partly relaxed in r²SCAN with the channel's inner planes held. The barriers use this stack's line-up, HSE06 edges for the channel, and dielectric-dependent PBE0 edges for the vibrating glass. The channel is two mirrored halves, whose backs are capped with hydrogen and face each other across a gap.", "check_against_measurements": {"summary": "Barriers for holes were compared with 18 photoemission values from three groups, mostly of simple oxides on GaN. A change of insulator within one group's values was 0.63 eV off, against 1.03 eV for predicting no change, but among the metal oxides alone it was hardly better than predicting no change. Barriers for electrons failed the same check (1.6 eV off, no better than no change), and oxynitrides, the interface's own dipole and the other properties are unchecked.", "properties": {"barrier for holes": {"bar": "missed, with an error in a change of 0.63 eV, where 0.5 was allowed and predicting no change gives 1.03", "least_change_taken_as_resolved": "0.65 eV"}}, "failed": {"barrier for electrons": "an error in a change of 1.63 eV, against a bar of 0.50 and 1.60 for predicting no change"}}, "known_limit": "Against 12 measured cases on GaN and SiC, ten of this method's conduction edges were within about 0.8 eV, as often high as low. MgO's was about 3 eV too low, and that of an oxide of Al and Ti 1.5 eV too high. So a change in the barrier for electrons between insulators was no better than predicting none.", "caveats": ["By our own rule, a cell is partly crystallised if its cations' strongest Bragg peak is over half a perfect crystal's. Glassy ones have 0.15 to 0.4 of it, and some lie between.", "The hybrid's gaps of these glasses can miss those of real films by about 2 eV either way. Silica's is 9.9 eV against a measured 8.9 (Afanas'ev and Stesmans, 2000), and MgO's barriers on GaN are 2.3 eV for holes and 0.1 for electrons, against a measured 1.2 and 2.8 (Supardan and colleagues, 2019)."], "against_photoemission": "This very pair wasn't compared. In the check's SiO₂ on GaN, the barrier for holes is within 0.1 eV of the median of 2 series of measurements (whose values span 1.2 eV). Nitrogen moves the valence edge, and this design may miss by another amount.", "quench_ps": 13.8, "partly_crystallised": false, "strongest_bragg_peak_of_the_cations": 0.192, "barriers_ev": {"electrons": 2.925, "holes": 0.692}, "r2scan_gap_at_one_k_point_ev": 0.978, "largest_force_left_ev_angstrom": 0.076, "structure_from_learned_potential": {"lattice_angstrom": [[9.567, 5.524, 0.0], [-9.567, 5.524, 0.0], [0.0, 0.0, 48.274]], "sites_fractional": [["Ga", 0.9952, 0.504, 0.5811], ["Ga", 0.1643, 0.8408, 0.5834], ["Ga", 0.9927, 0.0002, 0.584], ["Ga", 0.1627, 0.3417, 0.5823], ["Ga", 0.3252, 0.6711, 0.582], ["Ga", 0.3273, 0.1645, 0.5752], ["Ga", 0.4912, 0.5005, 0.5828], ["Ga", 0.6559, 0.83, 0.5825], ["Ga", 0.4998, 0.0031, 0.5798], ["Ga", 0.6662, 0.3365, 0.5782], ["Ga", 0.8252, 0.667, 0.5799], ["Ga", 0.828, 0.1677, 0.5774], ["N", 0.1589, 0.6724, 0.5687], ["N", 0.3318, 0.001, 0.5671], ["N", 0.1617, 0.17, 0.5692], ["N", 0.3254, 0.5019, 0.5674], ["N", 0.4946, 0.8362, 0.5673], ["N", 0.4962, 0.3342, 0.569], ["N", 0.6585, 0.6654, 0.5677], ["N", 0.8256, 0.9981, 0.5685], ["N", 0.6654, 0.1709, 0.5659], ["N", 0.8304, 0.5021, 0.5665], ["N", 0.9954, 0.8371, 0.5693], ["N", 0.9943, 0.3368, 0.5674], ["Ga", 0.1664, 0.6678, 0.5279], ["Ga", 0.333, 0.9982, 0.5265], ["Ga", 0.1639, 0.1672, 0.5274], ["Ga", 0.3323, 0.5005, 0.5277], ["Ga", 0.4996, 0.8329, 0.5274], ["Ga", 0.5006, 0.3354, 0.5268], ["Ga", 0.6653, 0.6667, 0.5276], ["Ga", 0.8318, 0.9981, 0.5277], ["Ga", 0.6664, 0.1668, 0.526], ["Ga", 0.8342, 0.5009, 0.5266], ["Ga", 0.9999, 0.8341, 0.5282], ["Ga", 0.0001, 0.3347, 0.527], ["N", 0.0, 0.5, 0.5142], ["N", 0.1667, 0.8333, 0.5142], ["N", 0.0, 0.0, 0.5142], ["N", 0.1667, 0.3333, 0.5142], ["N", 0.3333, 0.6667, 0.5142], ["N", 0.3333, 0.1667, 0.5142], ["N", 0.5, 0.5, 0.5142], ["N", 0.6667, 0.8333, 0.5142], ["N", 0.5, 0.0, 0.5142], ["N", 0.6667, 0.3333, 0.5142], ["N", 0.8333, 0.6667, 0.5142], ["N", 0.8333, 0.1667, 0.5142], ["Ga", 0.0, 0.5, 0.4736], ["Ga", 0.1667, 0.8333, 0.4736], ["Ga", 0.0, 0.0, 0.4736], ["Ga", 0.1667, 0.3333, 0.4736], ["Ga", 0.3333, 0.6667, 0.4736], ["Ga", 0.3333, 0.1667, 0.4736], ["Ga", 0.5, 0.5, 0.4736], ["Ga", 0.6667, 0.8333, 0.4736], ["Ga", 0.5, 0.0, 0.4736], ["Ga", 0.6667, 0.3333, 0.4736], ["Ga", 0.8333, 0.6667, 0.4736], ["Ga", 0.8333, 0.1667, 0.4736], ["N", 0.1667, 0.6667, 0.4603], ["N", 0.3333, 1.0, 0.4603], ["N", 0.1667, 0.1667, 0.4603], ["N", 0.3333, 0.5, 0.4603], ["N", 0.5, 0.8333, 0.4603], ["N", 0.5, 0.3333, 0.4603], ["N", 0.6667, 0.6667, 0.4603], ["N", 0.8333, 1.0, 0.4603], ["N", 0.6667, 0.1667, 0.4603], ["N", 0.8333, 0.5, 0.4603], ["N", 0.0, 0.8333, 0.4603], ["N", 1.0, 0.3333, 0.4603], ["Ga", 0.1667, 0.6667, 0.4198], ["Ga", 0.3333, 1.0, 0.4198], ["Ga", 0.1667, 0.1667, 0.4198], ["Ga", 0.3333, 0.5, 0.4198], ["Ga", 0.5, 0.8333, 0.4198], ["Ga", 0.5, 0.3333, 0.4198], ["Ga", 0.6667, 0.6667, 0.4198], ["Ga", 0.8333, 1.0, 0.4198], ["Ga", 0.6667, 0.1667, 0.4198], ["Ga", 0.8333, 0.5, 0.4198], ["Ga", 0.0, 0.8333, 0.4198], ["Ga", 1.0, 0.3333, 0.4198], ["N", 0.0, 0.5, 0.4066], ["N", 0.1667, 0.8333, 0.4066], ["N", 0.0, 0.0, 0.4066], ["N", 0.1667, 0.3333, 0.4066], ["N", 0.3333, 0.6667, 0.4066], ["N", 0.3333, 0.1667, 0.4066], ["N", 0.5, 0.5, 0.4066], ["N", 0.6667, 0.8333, 0.4066], ["N", 0.5, 0.0, 0.4066], ["N", 0.6667, 0.3333, 0.4066], ["N", 0.8333, 0.6667, 0.4066], ["N", 0.8333, 0.1667, 0.4066], ["Ga", 0.0, 0.5, 0.366], ["Ga", 0.1667, 0.8333, 0.366], ["Ga", 0.0, 0.0, 0.366], ["Ga", 0.1667, 0.3333, 0.366], ["Ga", 0.3333, 0.6667, 0.366], ["Ga", 0.3333, 0.1667, 0.366], ["Ga", 0.5, 0.5, 0.366], ["Ga", 0.6667, 0.8333, 0.366], ["Ga", 0.5, 0.0, 0.366], ["Ga", 0.6667, 0.3333, 0.366], ["Ga", 0.8333, 0.6667, 0.366], ["Ga", 0.8333, 0.1667, 0.366], ["N", 0.1667, 0.6667, 0.3527], ["N", 0.3333, 1.0, 0.3527], ["N", 0.1667, 0.1667, 0.3527], ["N", 0.3333, 0.5, 0.3527], ["N", 0.5, 0.8333, 0.3527], ["N", 0.5, 0.3333, 0.3527], ["N", 0.6667, 0.6667, 0.3527], ["N", 0.8333, 1.0, 0.3527], ["N", 0.6667, 0.1667, 0.3527], ["N", 0.8333, 0.5, 0.3527], ["N", 0.0, 0.8333, 0.3527], ["N", 1.0, 0.3333, 0.3527], ["H", 0.3333, 1.0, 0.3316], ["H", 0.1667, 0.1667, 0.3316], ["H", 0.3333, 0.5, 0.3316], ["H", 0.5, 0.8333, 0.3316], ["H", 0.6667, 0.6667, 0.3316], ["H", 0.6667, 0.1667, 0.3316], ["H", 0.8333, 0.5, 0.3316], ["H", 0.0, 0.8333, 0.3316], ["H", 1.0, 0.3333, 0.3316], ["Ga", 0.9995, 0.4971, 0.9974], ["Ga", 0.1637, 0.8299, 0.9991], ["Ga", 0.9962, 0.9944, 0.0039], ["Ga", 0.1604, 0.326, 0.0021], ["Ga", 0.3289, 0.6627, 0.001], ["Ga", 0.329, 0.1616, 0.9977], ["Ga", 0.4965, 0.4924, 0.0023], ["Ga", 0.6631, 0.8289, 0.0015], ["Ga", 0.4974, 0.9944, 0.0023], ["Ga", 0.6618, 0.3286, 0.9983], ["Ga", 0.8366, 0.6621, 0.9979], ["Ga", 0.8325, 0.1631, 0.9992], ["N", 0.1658, 0.6661, 0.0135], ["N", 0.33, 0.9966, 0.0124], ["N", 0.167, 0.1632, 0.0144], ["N", 0.3294, 0.4956, 0.013], ["N", 0.4966, 0.8271, 0.0146], ["N", 0.4957, 0.3253, 0.0138], ["N", 0.667, 0.6624, 0.0124], ["N", 0.8273, 0.9951, 0.0142], ["N", 0.6657, 0.1638, 0.0121], ["N", 0.8295, 0.4925, 0.0123], ["N", 0.9984, 0.8283, 0.0141], ["N", 0.9957, 0.3313, 0.0136], ["Ga", 0.166, 0.6666, 0.0536], ["Ga", 0.3318, 0.9996, 0.0534], ["Ga", 0.1681, 0.1668, 0.0543], ["Ga", 0.3328, 0.4997, 0.0541], ["Ga", 0.4995, 0.8322, 0.0546], ["Ga", 0.4997, 0.3313, 0.0538], ["Ga", 0.6681, 0.6664, 0.0535], ["Ga", 0.8322, 0.9999, 0.0543], ["Ga", 0.6676, 0.1676, 0.0533], ["Ga", 0.833, 0.4988, 0.0527], ["Ga", 0.9998, 0.8316, 0.054], ["Ga", 0.9989, 0.3339, 0.0537], ["N", 0.0, 0.5, 0.0671], ["N", 0.1667, 0.8333, 0.0671], ["N", 0.0, 0.0, 0.0671], ["N", 0.1667, 0.3333, 0.0671], ["N", 0.3333, 0.6667, 0.0671], ["N", 0.3333, 0.1667, 0.0671], ["N", 0.5, 0.5, 0.0671], ["N", 0.6667, 0.8333, 0.0671], ["N", 0.5, 0.0, 0.0671], ["N", 0.6667, 0.3333, 0.0671], ["N", 0.8333, 0.6667, 0.0671], ["N", 0.8333, 0.1667, 0.0671], ["Ga", 0.0, 0.5, 0.1076], ["Ga", 0.1667, 0.8333, 0.1076], ["Ga", 0.0, 0.0, 0.1076], ["Ga", 0.1667, 0.3333, 0.1076], ["Ga", 0.3333, 0.6667, 0.1076], ["Ga", 0.3333, 0.1667, 0.1076], ["Ga", 0.5, 0.5, 0.1076], ["Ga", 0.6667, 0.8333, 0.1076], ["Ga", 0.5, 0.0, 0.1076], ["Ga", 0.6667, 0.3333, 0.1076], ["Ga", 0.8333, 0.6667, 0.1076], ["Ga", 0.8333, 0.1667, 0.1076], ["N", 0.1667, 0.6667, 0.1209], ["N", 0.3333, 1.0, 0.1209], ["N", 0.1667, 0.1667, 0.1209], ["N", 0.3333, 0.5, 0.1209], ["N", 0.5, 0.8333, 0.1209], ["N", 0.5, 0.3333, 0.1209], ["N", 0.6667, 0.6667, 0.1209], ["N", 0.8333, 1.0, 0.1209], ["N", 0.6667, 0.1667, 0.1209], ["N", 0.8333, 0.5, 0.1209], ["N", 0.0, 0.8333, 0.1209], ["N", 1.0, 0.3333, 0.1209], ["Ga", 0.1667, 0.6667, 0.1614], ["Ga", 0.3333, 1.0, 0.1614], ["Ga", 0.1667, 0.1667, 0.1614], ["Ga", 0.3333, 0.5, 0.1614], ["Ga", 0.5, 0.8333, 0.1614], ["Ga", 0.5, 0.3333, 0.1614], ["Ga", 0.6667, 0.6667, 0.1614], ["Ga", 0.8333, 1.0, 0.1614], ["Ga", 0.6667, 0.1667, 0.1614], ["Ga", 0.8333, 0.5, 0.1614], ["Ga", 0.0, 0.8333, 0.1614], ["Ga", 1.0, 0.3333, 0.1614], ["N", 0.0, 0.5, 0.1747], ["N", 0.1667, 0.8333, 0.1747], ["N", 0.0, 0.0, 0.1747], ["N", 0.1667, 0.3333, 0.1747], ["N", 0.3333, 0.6667, 0.1747], ["N", 0.3333, 0.1667, 0.1747], ["N", 0.5, 0.5, 0.1747], ["N", 0.6667, 0.8333, 0.1747], ["N", 0.5, 0.0, 0.1747], ["N", 0.6667, 0.3333, 0.1747], ["N", 0.8333, 0.6667, 0.1747], ["N", 0.8333, 0.1667, 0.1747], ["Ga", 0.0, 0.5, 0.2152], ["Ga", 0.1667, 0.8333, 0.2152], ["Ga", 0.0, 0.0, 0.2152], ["Ga", 0.1667, 0.3333, 0.2152], ["Ga", 0.3333, 0.6667, 0.2152], ["Ga", 0.3333, 0.1667, 0.2152], ["Ga", 0.5, 0.5, 0.2152], ["Ga", 0.6667, 0.8333, 0.2152], ["Ga", 0.5, 0.0, 0.2152], ["Ga", 0.6667, 0.3333, 0.2152], ["Ga", 0.8333, 0.6667, 0.2152], ["Ga", 0.8333, 0.1667, 0.2152], ["N", 0.1667, 0.6667, 0.2285], ["N", 0.3333, 1.0, 0.2285], ["N", 0.1667, 0.1667, 0.2285], ["N", 0.3333, 0.5, 0.2285], ["N", 0.5, 0.8333, 0.2285], ["N", 0.5, 0.3333, 0.2285], ["N", 0.6667, 0.6667, 0.2285], ["N", 0.8333, 1.0, 0.2285], ["N", 0.6667, 0.1667, 0.2285], ["N", 0.8333, 0.5, 0.2285], ["N", 0.0, 0.8333, 0.2285], ["N", 1.0, 0.3333, 0.2285], ["H", 0.3333, 1.0, 0.2496], ["H", 0.1667, 0.1667, 0.2496], ["H", 0.3333, 0.5, 0.2496], ["H", 0.5, 0.8333, 0.2496], ["H", 0.6667, 0.6667, 0.2496], ["H", 0.6667, 0.1667, 0.2496], ["H", 0.8333, 0.5, 0.2496], ["H", 0.0, 0.8333, 0.2496], ["H", 1.0, 0.3333, 0.2496], ["O", 0.0057, 0.485, 0.7819], ["O", 0.7602, 0.3921, 0.878], ["O", 0.1934, 0.9194, 0.618], ["O", 0.3418, 0.4671, 0.9103], ["Si", 0.4913, 0.8174, 0.9506], ["O", 0.5417, 0.0658, 0.6154], ["O", 0.3007, 0.0094, 0.905], ["O", 0.4981, 0.5741, 0.76], ["N", 0.3649, 0.9545, 0.8028], ["O", 0.4983, 0.468, 0.9638], ["O", 0.497, 0.9575, 0.9644], ["Y", 0.8493, 0.5581, 0.7433], ["Si", 0.4146, 0.9386, 0.8337], ["O", 0.6256, 0.805, 0.9623], ["Si", 0.8686, 0.3827, 0.7998], ["N", 0.1544, 0.0183, 0.6665], ["Si", 0.006, 0.6651, 0.9492], ["Y", 0.1588, 0.5808, 0.652], ["O", 0.8528, 0.2199, 0.8639], ["Si", 0.9956, 0.1519, 0.9517], ["O", 0.8805, 0.8658, 0.6662], ["Si", 0.8289, 0.5085, 0.631], ["O", 0.0199, 0.1414, 0.8411], ["O", 0.3341, 0.4654, 0.8041], ["Si", 0.4053, 0.3838, 0.8928], ["O", 0.5089, 0.0678, 0.7108], ["O", 0.0439, 0.1393, 0.9213], ["O", 0.0164, 0.5305, 0.7312], ["N", 0.6603, 0.7154, 0.8997], ["O", 0.4432, 0.6134, 0.6628], ["O", 0.8154, 0.5085, 0.6641], ["O", 0.4875, 0.8492, 0.9183], ["O", 0.8186, 0.179, 0.6225], ["O", 0.1477, 0.985, 0.8572], ["N", 0.319, 0.2296, 0.8762], ["N", 0.0364, 0.5373, 0.9599], ["O", 0.6154, 0.7988, 0.6195], ["Si", 0.4819, 0.3232, 0.95], ["Si", 0.0608, 0.5855, 0.8931], ["O", 0.4057, 0.0343, 0.8578], ["O", 0.2208, 0.6259, 0.8962], ["Si", 0.2469, 0.1144, 0.6945], ["N", 0.2446, 0.5607, 0.7602], ["O", 0.555, 0.4342, 0.6648], ["Si", 0.0823, 0.9746, 0.7861], ["N", 0.8007, 0.4469, 0.8236], ["O", 0.7801, 0.738, 0.759], ["O", 0.1266, 0.4299, 0.6847], ["O", 0.4101, 0.2007, 0.6854], ["Si", 0.6552, 0.4018, 0.8023], ["Y", 0.1466, 0.0127, 0.9344], ["O", 0.1292, 0.3036, 0.9639], ["O", 0.0012, 0.0184, 0.9663], ["O", 0.3382, 0.8632, 0.7421], ["O", 0.7082, 0.1816, 0.9097], ["Y", 0.2136, 0.7513, 0.7739], ["Si", 0.0789, 0.4599, 0.7512], ["Si", 0.6722, 0.184, 0.6313], ["Si", 0.8213, 0.2948, 0.8899], ["Si", 0.3344, 0.4845, 0.771], ["Si", 0.2107, 0.9077, 0.6514], ["Si", 0.8778, 0.1548, 0.8364], ["O", 0.6368, 0.1842, 0.6636], ["O", 0.8909, 0.2565, 0.8105], ["O", 0.1387, 0.8267, 0.9598], ["Si", 0.4863, 0.1079, 0.68], ["N", 0.3379, 0.1687, 0.9576], ["N", 0.0306, 0.0454, 0.7591], ["O", 0.7067, 0.3419, 0.6187], ["O", 0.2848, 0.3341, 0.6642], ["Si", 0.0054, 0.0118, 0.6547], ["O", 0.2358, 0.102, 0.7976], ["O", 0.2655, 0.3207, 0.7579], ["N", 0.4971, 0.2685, 0.8095], ["O", 0.8551, 0.15, 0.9615], ["O", 0.6407, 0.7412, 0.847], ["Si", 0.3928, 0.1163, 0.7923], ["Si", 0.1147, 0.2095, 0.7453], ["Si", 0.0109, 0.9869, 0.8455], ["O", 0.248, 0.0232, 0.7204], ["O", 0.6214, 0.7806, 0.7957], ["Si", 0.8409, 0.8015, 0.697], ["O", 0.7498, 0.0034, 0.8278], ["Y", 0.1805, 0.4828, 0.9353], ["N", 0.8588, 0.6665, 0.9592], ["O", 0.7036, 0.6541, 0.6915], ["O", 0.0273, 0.2935, 0.7441], ["O", 0.7007, 0.4381, 0.713], ["Si", 0.6192, 0.8433, 0.8262], ["O", 0.3739, 0.9766, 0.6618], ["O", 0.4322, 0.1272, 0.7596], ["O", 0.9772, 0.4147, 0.9027], ["O", 0.9414, 0.7628, 0.7173], ["O", 0.0179, 0.674, 0.9144], ["N", 0.4563, 0.507, 0.6197], ["Y", 0.4538, 0.683, 0.8826], ["O", 0.8546, 0.9162, 0.7196], ["Si", 0.4349, 0.4628, 0.6536], ["O", 0.511, 0.3698, 0.9167], ["Si", 0.9369, 0.8684, 0.7446], ["O", 0.7911, 0.6308, 0.8599], ["Si", 0.4676, 0.6674, 0.6296], ["O", 0.8011, 0.6208, 0.6166], ["N", 0.0494, 0.8293, 0.7676], ["Si", 0.7482, 0.7434, 0.8708], ["Y", 0.6727, 0.6501, 0.9402], ["O", 0.6143, 0.3026, 0.9598], ["N", 0.3254, 0.6766, 0.6202], ["O", 0.1294, 0.7497, 0.6614], ["O", 0.1663, 0.2056, 0.7086], ["Si", 0.1404, 0.2967, 0.6807], ["Si", 0.6384, 0.6648, 0.7779], ["O", 0.6585, 0.5477, 0.7954], ["Si", 0.8379, 0.5177, 0.8557], ["N", 0.9985, 0.1613, 0.6653], ["Si", 0.9743, 0.1879, 0.6312], ["O", 0.7402, 0.3626, 0.7774], ["O", 0.0066, 0.5907, 0.8621], ["Y", 0.3473, 0.3266, 0.8315], ["O", 0.8887, 0.8969, 0.8671], ["N", 0.9797, 0.0418, 0.6208], ["O", 0.4578, 0.485, 0.8651], ["O", 0.9735, 0.5141, 0.6206], ["N", 0.4738, 0.833, 0.8408], ["O", 0.9843, 0.9261, 0.8141], ["Si", 0.384, 0.0178, 0.7338], ["O", 0.3527, 0.6723, 0.9613], ["Si", 0.295, 0.07, 0.8746], ["Si", 0.6912, 0.5039, 0.6845], ["Y", 0.5092, 0.0761, 0.9266], ["O", 0.0972, 0.3343, 0.6187]]}, "structure_after_r2scan": {"lattice_angstrom": [[9.567, 5.524, 0.0], [-9.567, 5.524, 0.0], [0.0, 0.0, 48.274]], "sites_fractional": [["Ga", 0.0006, 0.5066, 0.5816], ["Ga", 0.1703, 0.8439, 0.5837], ["Ga", 0.9978, 0.0027, 0.5838], ["Ga", 0.1677, 0.3439, 0.582], ["Ga", 0.3305, 0.6741, 0.5825], ["Ga", 0.3312, 0.166, 0.5761], ["Ga", 0.4965, 0.5036, 0.5832], ["Ga", 0.6611, 0.833, 0.5824], ["Ga", 0.505, 0.0056, 0.5802], ["Ga", 0.6714, 0.3387, 0.5787], ["Ga", 0.8297, 0.6688, 0.5803], ["Ga", 0.8333, 0.1701, 0.578], ["N", 0.1636, 0.6747, 0.5689], ["N", 0.3372, 0.0035, 0.5671], ["N", 0.1665, 0.1724, 0.5688], ["N", 0.3308, 0.5045, 0.5676], ["N", 0.4996, 0.839, 0.5673], ["N", 0.5008, 0.336, 0.5693], ["N", 0.6637, 0.6681, 0.5678], ["N", 0.8303, 0.0008, 0.5685], ["N", 0.6708, 0.1738, 0.566], ["N", 0.835, 0.5039, 0.5667], ["N", 0.0004, 0.8389, 0.5695], ["N", 0.9987, 0.3392, 0.5675], ["Ga", 0.1669, 0.6681, 0.5282], ["Ga", 0.3337, 0.9986, 0.5268], ["Ga", 0.1649, 0.1676, 0.5275], ["Ga", 0.3329, 0.5009, 0.5279], ["Ga", 0.5, 0.8333, 0.5276], ["Ga", 0.501, 0.3355, 0.5272], ["Ga", 0.666, 0.6671, 0.5278], ["Ga", 0.8321, 0.9985, 0.5278], ["Ga", 0.667, 0.1671, 0.5263], ["Ga", 0.8348, 0.5012, 0.5269], ["Ga", 0.0005, 0.8343, 0.5284], ["Ga", 0.0004, 0.335, 0.5272], ["N", 0.0, 0.5, 0.5142], ["N", 0.1667, 0.8333, 0.5142], ["N", 0.0, 0.0, 0.5142], ["N", 0.1667, 0.3333, 0.5142], ["N", 0.3333, 0.6667, 0.5142], ["N", 0.3333, 0.1667, 0.5142], ["N", 0.5, 0.5, 0.5142], ["N", 0.6667, 0.8333, 0.5142], ["N", 0.5, 0.0, 0.5142], ["N", 0.6667, 0.3333, 0.5142], ["N", 0.8333, 0.6667, 0.5142], ["N", 0.8333, 0.1667, 0.5142], ["Ga", 0.0, 0.5, 0.4736], ["Ga", 0.1667, 0.8333, 0.4736], ["Ga", 0.0, 0.0, 0.4736], ["Ga", 0.1667, 0.3333, 0.4736], ["Ga", 0.3333, 0.6667, 0.4736], ["Ga", 0.3333, 0.1667, 0.4736], ["Ga", 0.5, 0.5, 0.4736], ["Ga", 0.6667, 0.8333, 0.4736], ["Ga", 0.5, 0.0, 0.4736], ["Ga", 0.6667, 0.3333, 0.4736], ["Ga", 0.8333, 0.6667, 0.4736], ["Ga", 0.8333, 0.1667, 0.4736], ["N", 0.1667, 0.6667, 0.4603], ["N", 0.3333, 1.0, 0.4603], ["N", 0.1667, 0.1667, 0.4603], ["N", 0.3333, 0.5, 0.4603], ["N", 0.5, 0.8333, 0.4603], ["N", 0.5, 0.3333, 0.4603], ["N", 0.6667, 0.6667, 0.4603], ["N", 0.8333, 1.0, 0.4603], ["N", 0.6667, 0.1667, 0.4603], ["N", 0.8333, 0.5, 0.4603], ["N", 0.0, 0.8333, 0.4603], ["N", 1.0, 0.3333, 0.4603], ["Ga", 0.1667, 0.6667, 0.4198], ["Ga", 0.3333, 1.0, 0.4198], ["Ga", 0.1667, 0.1667, 0.4198], ["Ga", 0.3333, 0.5, 0.4198], ["Ga", 0.5, 0.8333, 0.4198], ["Ga", 0.5, 0.3333, 0.4198], ["Ga", 0.6667, 0.6667, 0.4198], ["Ga", 0.8333, 1.0, 0.4198], ["Ga", 0.6667, 0.1667, 0.4198], ["Ga", 0.8333, 0.5, 0.4198], ["Ga", 0.0, 0.8333, 0.4198], ["Ga", 1.0, 0.3333, 0.4198], ["N", 0.0, 0.5, 0.4066], ["N", 0.1667, 0.8333, 0.4066], ["N", 0.0, 0.0, 0.4066], ["N", 0.1667, 0.3333, 0.4066], ["N", 0.3333, 0.6667, 0.4066], ["N", 0.3333, 0.1667, 0.4066], ["N", 0.5, 0.5, 0.4066], ["N", 0.6667, 0.8333, 0.4066], ["N", 0.5, 0.0, 0.4066], ["N", 0.6667, 0.3333, 0.4066], ["N", 0.8333, 0.6667, 0.4066], ["N", 0.8333, 0.1667, 0.4066], ["Ga", 0.0, 0.5, 0.366], ["Ga", 0.1667, 0.8333, 0.366], ["Ga", 0.0, 0.0, 0.366], ["Ga", 0.1667, 0.3333, 0.366], ["Ga", 0.3333, 0.6667, 0.366], ["Ga", 0.3333, 0.1667, 0.366], ["Ga", 0.5, 0.5, 0.366], ["Ga", 0.6667, 0.8333, 0.366], ["Ga", 0.5, 0.0, 0.366], ["Ga", 0.6667, 0.3333, 0.366], ["Ga", 0.8333, 0.6667, 0.366], ["Ga", 0.8333, 0.1667, 0.366], ["N", 0.1667, 0.6667, 0.3527], ["N", 0.3333, 1.0, 0.3527], ["N", 0.1667, 0.1667, 0.3527], ["N", 0.3333, 0.5, 0.3527], ["N", 0.5, 0.8333, 0.3527], ["N", 0.5, 0.3333, 0.3527], ["N", 0.6667, 0.6667, 0.3527], ["N", 0.8333, 1.0, 0.3527], ["N", 0.6667, 0.1667, 0.3527], ["N", 0.8333, 0.5, 0.3527], ["N", 0.0, 0.8333, 0.3527], ["N", 1.0, 0.3333, 0.3527], ["H", 0.3333, 1.0, 0.3316], ["H", 0.1667, 0.1667, 0.3316], ["H", 0.3333, 0.5, 0.3316], ["H", 0.5, 0.8333, 0.3316], ["H", 0.6667, 0.6667, 0.3316], ["H", 0.6667, 0.1667, 0.3316], ["H", 0.8333, 0.5, 0.3316], ["H", 0.0, 0.8333, 0.3316], ["H", 1.0, 0.3333, 0.3316], ["Ga", 0.0028, 0.497, 0.9972], ["Ga", 0.166, 0.8296, 0.999], ["Ga", 0.9991, 0.9938, 0.0036], ["Ga", 0.1626, 0.3255, 0.0019], ["Ga", 0.3315, 0.663, 0.0008], ["Ga", 0.3316, 0.162, 0.9976], ["Ga", 0.4992, 0.492, 0.0023], ["Ga", 0.6659, 0.828, 0.0014], ["Ga", 0.4999, 0.9941, 0.002], ["Ga", 0.6645, 0.3276, 0.9985], ["Ga", 0.8398, 0.6612, 0.9976], ["Ga", 0.8359, 0.1624, 0.9991], ["N", 0.1689, 0.6666, 0.0135], ["N", 0.3328, 0.9965, 0.0123], ["N", 0.1691, 0.1631, 0.0143], ["N", 0.3317, 0.4954, 0.0129], ["N", 0.4994, 0.827, 0.0145], ["N", 0.4984, 0.325, 0.014], ["N", 0.6697, 0.6616, 0.0124], ["N", 0.8302, 0.9943, 0.0141], ["N", 0.6686, 0.1628, 0.0121], ["N", 0.8323, 0.4918, 0.0123], ["N", 0.0008, 0.8279, 0.014], ["N", 0.9982, 0.3307, 0.0135], ["Ga", 0.1664, 0.6668, 0.0535], ["Ga", 0.3322, 0.9996, 0.0532], ["Ga", 0.1683, 0.1668, 0.0542], ["Ga", 0.3329, 0.4996, 0.0538], ["Ga", 0.4997, 0.8322, 0.0544], ["Ga", 0.4998, 0.3311, 0.0538], ["Ga", 0.6685, 0.6663, 0.0534], ["Ga", 0.8326, 0.9999, 0.0542], ["Ga", 0.6679, 0.1674, 0.0532], ["Ga", 0.8334, 0.4987, 0.0526], ["Ga", 0.9999, 0.8315, 0.0539], ["Ga", 0.9992, 0.3339, 0.0535], ["N", 0.0, 0.5, 0.0671], ["N", 0.1667, 0.8333, 0.0671], ["N", 0.0, 0.0, 0.0671], ["N", 0.1667, 0.3333, 0.0671], ["N", 0.3333, 0.6667, 0.0671], ["N", 0.3333, 0.1667, 0.0671], ["N", 0.5, 0.5, 0.0671], ["N", 0.6667, 0.8333, 0.0671], ["N", 0.5, 0.0, 0.0671], ["N", 0.6667, 0.3333, 0.0671], ["N", 0.8333, 0.6667, 0.0671], ["N", 0.8333, 0.1667, 0.0671], ["Ga", 0.0, 0.5, 0.1076], ["Ga", 0.1667, 0.8333, 0.1076], ["Ga", 0.0, 0.0, 0.1076], ["Ga", 0.1667, 0.3333, 0.1076], ["Ga", 0.3333, 0.6667, 0.1076], ["Ga", 0.3333, 0.1667, 0.1076], ["Ga", 0.5, 0.5, 0.1076], ["Ga", 0.6667, 0.8333, 0.1076], ["Ga", 0.5, 0.0, 0.1076], ["Ga", 0.6667, 0.3333, 0.1076], ["Ga", 0.8333, 0.6667, 0.1076], ["Ga", 0.8333, 0.1667, 0.1076], ["N", 0.1667, 0.6667, 0.1209], ["N", 0.3333, 1.0, 0.1209], ["N", 0.1667, 0.1667, 0.1209], ["N", 0.3333, 0.5, 0.1209], ["N", 0.5, 0.8333, 0.1209], ["N", 0.5, 0.3333, 0.1209], ["N", 0.6667, 0.6667, 0.1209], ["N", 0.8333, 1.0, 0.1209], ["N", 0.6667, 0.1667, 0.1209], ["N", 0.8333, 0.5, 0.1209], ["N", 0.0, 0.8333, 0.1209], ["N", 1.0, 0.3333, 0.1209], ["Ga", 0.1667, 0.6667, 0.1614], ["Ga", 0.3333, 1.0, 0.1614], ["Ga", 0.1667, 0.1667, 0.1614], ["Ga", 0.3333, 0.5, 0.1614], ["Ga", 0.5, 0.8333, 0.1614], ["Ga", 0.5, 0.3333, 0.1614], ["Ga", 0.6667, 0.6667, 0.1614], ["Ga", 0.8333, 1.0, 0.1614], ["Ga", 0.6667, 0.1667, 0.1614], ["Ga", 0.8333, 0.5, 0.1614], ["Ga", 0.0, 0.8333, 0.1614], ["Ga", 1.0, 0.3333, 0.1614], ["N", 0.0, 0.5, 0.1747], ["N", 0.1667, 0.8333, 0.1747], ["N", 0.0, 0.0, 0.1747], ["N", 0.1667, 0.3333, 0.1747], ["N", 0.3333, 0.6667, 0.1747], ["N", 0.3333, 0.1667, 0.1747], ["N", 0.5, 0.5, 0.1747], ["N", 0.6667, 0.8333, 0.1747], ["N", 0.5, 0.0, 0.1747], ["N", 0.6667, 0.3333, 0.1747], ["N", 0.8333, 0.6667, 0.1747], ["N", 0.8333, 0.1667, 0.1747], ["Ga", 0.0, 0.5, 0.2152], ["Ga", 0.1667, 0.8333, 0.2152], ["Ga", 0.0, 0.0, 0.2152], ["Ga", 0.1667, 0.3333, 0.2152], ["Ga", 0.3333, 0.6667, 0.2152], ["Ga", 0.3333, 0.1667, 0.2152], ["Ga", 0.5, 0.5, 0.2152], ["Ga", 0.6667, 0.8333, 0.2152], ["Ga", 0.5, 0.0, 0.2152], ["Ga", 0.6667, 0.3333, 0.2152], ["Ga", 0.8333, 0.6667, 0.2152], ["Ga", 0.8333, 0.1667, 0.2152], ["N", 0.1667, 0.6667, 0.2285], ["N", 0.3333, 1.0, 0.2285], ["N", 0.1667, 0.1667, 0.2285], ["N", 0.3333, 0.5, 0.2285], ["N", 0.5, 0.8333, 0.2285], ["N", 0.5, 0.3333, 0.2285], ["N", 0.6667, 0.6667, 0.2285], ["N", 0.8333, 1.0, 0.2285], ["N", 0.6667, 0.1667, 0.2285], ["N", 0.8333, 0.5, 0.2285], ["N", 0.0, 0.8333, 0.2285], ["N", 1.0, 0.3333, 0.2285], ["H", 0.3333, 1.0, 0.2496], ["H", 0.1667, 0.1667, 0.2496], ["H", 0.3333, 0.5, 0.2496], ["H", 0.5, 0.8333, 0.2496], ["H", 0.6667, 0.6667, 0.2496], ["H", 0.6667, 0.1667, 0.2496], ["H", 0.8333, 0.5, 0.2496], ["H", 0.0, 0.8333, 0.2496], ["H", 1.0, 0.3333, 0.2496], ["O", 0.0371, 0.4826, 0.7851], ["O", 0.776, 0.3904, 0.8773], ["O", 0.2086, 0.9273, 0.618], ["O", 0.3538, 0.4668, 0.9107], ["Si", 0.4987, 0.8172, 0.9505], ["O", 0.5551, 0.0705, 0.6155], ["O", 0.3137, 0.0086, 0.9052], ["O", 0.5258, 0.583, 0.7584], ["N", 0.3894, 0.9641, 0.8024], ["O", 0.5033, 0.4662, 0.9641], ["O", 0.5031, 0.9573, 0.9641], ["Y", 0.867, 0.5703, 0.7452], ["Si", 0.4361, 0.9438, 0.8333], ["O", 0.6314, 0.8032, 0.9624], ["Si", 0.8921, 0.3815, 0.8005], ["N", 0.1769, 0.0322, 0.666], ["Si", 0.0129, 0.6643, 0.9492], ["Y", 0.1734, 0.5905, 0.6535], ["O", 0.871, 0.2176, 0.865], ["Si", 0.0008, 0.1497, 0.9514], ["O", 0.9054, 0.8691, 0.6649], ["Si", 0.8397, 0.5136, 0.6315], ["O", 0.0373, 0.1397, 0.842], ["O", 0.3701, 0.4762, 0.8033], ["Si", 0.4168, 0.3841, 0.8927], ["O", 0.5301, 0.079, 0.7108], ["O", 0.049, 0.1372, 0.9209], ["O", 0.0414, 0.5479, 0.7359], ["N", 0.6752, 0.7166, 0.8995], ["O", 0.4558, 0.6239, 0.663], ["O", 0.8291, 0.5156, 0.6645], ["O", 0.5001, 0.8495, 0.9182], ["O", 0.8317, 0.1842, 0.6222], ["O", 0.1659, 0.9837, 0.857], ["N", 0.3367, 0.2298, 0.8762], ["N", 0.0441, 0.537, 0.9599], ["O", 0.6253, 0.8077, 0.6195], ["Si", 0.4867, 0.3216, 0.9501], ["Si", 0.075, 0.5894, 0.8932], ["O", 0.4247, 0.0353, 0.8581], ["O", 0.2348, 0.6299, 0.8965], ["Si", 0.2687, 0.1265, 0.6942], ["N", 0.2724, 0.5699, 0.7602], ["O", 0.5719, 0.4493, 0.6661], ["Si", 0.1058, 0.9829, 0.7859], ["N", 0.8228, 0.4499, 0.823], ["O", 0.8058, 0.7584, 0.757], ["O", 0.1399, 0.4355, 0.6853], ["O", 0.4317, 0.2119, 0.6848], ["Si", 0.6819, 0.4056, 0.8006], ["Y", 0.1543, 0.0127, 0.9336], ["O", 0.1328, 0.3025, 0.9636], ["O", 0.009, 0.0175, 0.9661], ["O", 0.3596, 0.8735, 0.7415], ["O", 0.7253, 0.1845, 0.9103], ["Y", 0.236, 0.7585, 0.7729], ["Si", 0.1041, 0.4684, 0.7535], ["Si", 0.6854, 0.1884, 0.6314], ["Si", 0.8379, 0.2954, 0.89], ["Si", 0.3638, 0.4948, 0.7702], ["Si", 0.2291, 0.9183, 0.6514], ["Si", 0.8949, 0.1518, 0.8374], ["O", 0.6554, 0.19, 0.6637], ["O", 0.9081, 0.2527, 0.8117], ["O", 0.143, 0.8269, 0.96], ["Si", 0.505, 0.1163, 0.6801], ["N", 0.3399, 0.1701, 0.9577], ["N", 0.0593, 0.0573, 0.759], ["O", 0.7183, 0.3465, 0.619], ["O", 0.3014, 0.3441, 0.6645], ["Si", 0.025, 0.0199, 0.6543], ["O", 0.2587, 0.1094, 0.7981], ["O", 0.2932, 0.331, 0.7572], ["N", 0.5218, 0.2788, 0.8089], ["O", 0.8599, 0.1461, 0.9616], ["O", 0.6545, 0.7393, 0.847], ["Si", 0.416, 0.1253, 0.7921], ["Si", 0.1405, 0.2207, 0.7454], ["Si", 0.0289, 0.9853, 0.8453], ["O", 0.27, 0.0349, 0.7199], ["O", 0.6449, 0.7812, 0.7957], ["Si", 0.8708, 0.8124, 0.6964], ["O", 0.7669, 0.001, 0.8289], ["Y", 0.1898, 0.4824, 0.9349], ["N", 0.8633, 0.6624, 0.9589], ["O", 0.7264, 0.6692, 0.6921], ["O", 0.0527, 0.3041, 0.7447], ["O", 0.7201, 0.452, 0.7141], ["Si", 0.6361, 0.8421, 0.826], ["O", 0.3922, 0.9851, 0.6618], ["O", 0.4528, 0.1378, 0.7593], ["O", 0.9924, 0.4179, 0.9027], ["O", 0.9663, 0.7695, 0.7168], ["O", 0.0287, 0.6752, 0.9144], ["N", 0.4697, 0.516, 0.6203], ["Y", 0.4695, 0.6855, 0.882], ["O", 0.8967, 0.9367, 0.7175], ["Si", 0.4509, 0.4746, 0.6543], ["O", 0.522, 0.371, 0.9171], ["Si", 0.9675, 0.8824, 0.7437], ["O", 0.798, 0.6236, 0.8592], ["Si", 0.4781, 0.6758, 0.6299], ["O", 0.8098, 0.624, 0.6169], ["N", 0.0728, 0.8388, 0.7671], ["Si", 0.7623, 0.7406, 0.8705], ["Y", 0.6779, 0.6462, 0.9397], ["O", 0.6169, 0.2981, 0.9603], ["N", 0.3345, 0.6828, 0.6205], ["O", 0.1454, 0.7605, 0.6617], ["O", 0.187, 0.2158, 0.7084], ["Si", 0.1564, 0.3041, 0.681], ["Si", 0.6664, 0.6745, 0.7759], ["O", 0.7004, 0.5545, 0.7893], ["Si", 0.8537, 0.5173, 0.8553], ["N", 0.0163, 0.1684, 0.6651], ["Si", 0.9887, 0.1936, 0.6314], ["O", 0.7677, 0.3596, 0.7771], ["O", 0.0221, 0.5949, 0.8621], ["Y", 0.3657, 0.3289, 0.831], ["O", 0.9065, 0.891, 0.8666], ["N", 0.994, 0.0487, 0.6206], ["O", 0.4664, 0.4855, 0.865], ["O", 0.9851, 0.521, 0.621], ["N", 0.4901, 0.8334, 0.84], ["O", 0.0056, 0.9304, 0.8136], ["Si", 0.4049, 0.0284, 0.7337], ["O", 0.3594, 0.6732, 0.9613], ["Si", 0.3119, 0.07, 0.8746], ["Si", 0.709, 0.5167, 0.6856], ["Y", 0.5241, 0.077, 0.9258], ["O", 0.1091, 0.3403, 0.6186]]}, "definitions": "The barrier for holes is the channel's valence edge less the insulator's, and that for electrons is the insulator's conduction edge less the channel's. By our own rule, the glass's valence edge passes over one filled level for every 20 anions, which in oxides usually puts it 0.2 to 0.7 eV under the highest, and with nitrogen can put it further. Its conduction edge passes over up to as many empty levels that are spread over fewer than ten atoms.", "run_times": ["r²SCAN and HSE06 on the channel's crystal (4 atoms): 11 s on 16 vCPUs (Intel Xeon).", "melt, quench and vibrations of the glass with PET-MAD, 6 runs (109 atoms): 800 to 2,280 s each on 4 vCPUs (AMD EPYC, Intel Xeon).", "r²SCAN relaxation of the glass in the DFT code, 6 runs (109 atoms): 178 to 402 s each on 16 vCPUs (AMD EPYC).", "levels of the glass in the DFT code, once with HSE06 and twice with dielectric-dependent PBE0, 6 runs (109 atoms): 219 to 388 s each on 16 vCPUs (AMD EPYC, Intel Xeon).", "melt and quench of the insulator on the channel with PET-MAD, 10 runs (299 atoms): 759 to 1,941 s each on 16 vCPUs (AMD EPYC, Intel Xeon).", "r²SCAN relaxation of the stack in the DFT code, 10 runs (389 atoms): 534 to 835 s each on 16 vCPUs (AMD EPYC)."]}